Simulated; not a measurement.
{"formula": "Th2S5", "space_group": "Pbcn", "property": "point defect", "of": {"defect": "Se on S's site", "site": ["S", "8d", 0.0978, 0.3986, 0.1506]}, "method": {"name": "HSE06 supercell at one k-point, with the atoms held where r²SCAN left them after a search in PBEsol, and corrected for its size", "program": "VASP 6.6.1, with our DFT code for the band gap and the permittivities, and pydefect 0.10.1 for the correction"}, "notes": ["An electron that might trap itself beside it wasn't sought. Only the nearest neighbours are listed, so longer bonds may be left out.", "The remaining notes are on the crystal's structure and ground state.", "The gap in r²SCAN is typically 20 to 30% too narrow, by our tests."], "caution": "Some of these results are doubtful; see the notes after them.", "values": {"host_band_gap_eV": 2.74, "stable_charges": [2, 0], "transition_levels": [{"charges": "+2/0", "above_valence_band_eV": 0.2, "below_conduction_band_eV": 2.54}]}, "structure": {"cell": {"a": 7.646, "b": 10.226, "c": 7.686}, "sites": [["Th", "8d", 0.2325, 0.1461, 0.0203], ["S", "4c", 0, 0.7517, 0.25], ["S", "8d", 0.0978, 0.3986, 0.1506], ["S", "8d", 0.1381, 0.1082, 0.389]], "relaxed_in": "r²SCAN", "starting_structure": "a calculated one from the Materials Project"}, "ground_state": {"method": "r²SCAN", "program": "our DFT code", "energy_above_hull_meV_per_atom": 0, "magnetic_order": "none"}, "notes_on_the_results": {"notes": ["Charges from +2 to −2 were calculated, in a supercell of 56 atoms whose images lie 10.8 Å apart. There, at one mean-value k-point, away from Γ, VASP relaxed 18 defect structures with PBEsol, and then, with r²SCAN, the best at each charge that the defect held. A relaxation stops, often at its first step in the second functional, once it is predicted to gain under 4 meV more in the first or 8 meV in the second, and that gain is counted. One that runs out of steps may have up to 50 meV left. The size correction (after Kumagai and Oba) uses a static permittivity of 18 to 33 by axis. Of three sites it is on the one that is lowest at a charge of 0, by 0.14 and 0.17 eV in PBEsol. Its other charges were started only there, and on another site its levels may differ.", "VASP then ran HSE06 on six of the defect's structures and on the perfect cell, with the atoms held. Those are the states that were stable in r²SCAN or might become so, and the hybrid hasn't tested any other charge. The valence-band top is the perfect cell's highest level, moved by r²SCAN's step from its k-point to the true top, and the gap of 2.7 eV is HSE06's by our DFT code. These values leave out spin–orbit coupling, which widens the ground state's gap by 0.02 eV.", "As the Fermi level rises through the gap, the defect's charge goes from +2 to 0. (+2/0) lies 0.20 eV above the valence-band top and 2.54 eV below the conduction-band bottom. It takes more than one electron at once (negative U), and there the charge +1 lies 0.23 eV higher. No negative state was found to be stable in the gap (though the crossing (0/−2) lies only 0.03 eV inside the conduction band).", "Counting from the valence-band top, the study from r²SCAN's energies, in the same gap, has (+2/0) at 0.14 eV; (0/−2) at 2.61 eV.", "At a charge of 0, it has 2 S at 2.33 to 2.73 Å, where S had 2 S at 2.14 to 2.85 Å. At a charge of +2, it has 1 S at 2.22 Å, where S had 1 S at 2.14 Å.", "Much of the conduction-band bottom lies on Th, whose 5f levels r²SCAN misplaces, so the defect's levels are less sure than usual. That near the valence-band top, and at so high a charge, (+2/0) may not lie in the gap at all, given the error of the correction for the cell's size.", "HSE06 often makes so wide a gap too narrow, by a few tenths of an eV or, in the widest, by over 2 eV, so levels may lie further from one edge or both than is given, and one just inside the true gap may be missed."], "on_the_method": {"known_error": "This sort of defect wasn't checked systematically, but donors' levels deeper than 0.1 eV were 0.3 eV from measured ones on average, and anion vacancies' 0.5 eV."}}, "run_times": {"this_property": ["Our DFT code, r²SCAN single point (28 atoms, 3×3×3 k-mesh): 25 s on 4 vCPUs (Intel Xeon).", "Our DFT code, HSE06 single point with band energies (28 atoms, 3×3×3 k-mesh, bands at 5 k-points): 3.5 min on 32 vCPUs (AMD EPYC).", "Our DFT code, r²SCAN single point with band energies (28 atoms, 32 k-points, bands at 4 k-points): 40 s on 4 vCPUs (Intel Xeon).", "Our DFT code, r²SCAN DFPT Γ-point phonons, permittivity and Born charges with their ground state (28 atoms, 36 k-points, 100-point k-mesh for the density and further k-points of its own for the field's response): 7.6 min on 16 vCPUs (Intel Xeon).", "pydefect, finite-size charge corrections, 32 runs: 2 to 4 s each on 4 vCPUs, summing to 84 s.", "Its runs, timed or not, include those on the perfect crystal, and the semilocal search for the defect's structures."]}}